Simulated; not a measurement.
{"material": "amorphous SiO₂/largely crystalline HfO₂ with an oxide layer of Hg", "family": "dipole layers between amorphous silica and largely crystalline hafnia", "design": {"dopant": "Hg", "codopant": null, "share": 50}, "added_cations_1e14_per_cm2": {"Hg": 7.26}, "method": "Learned potentials made this structure. NEP89 quenched the two films, and PET-MAD relaxed them, and then, with every mass set to 25 u, melted the middle of the stack at 5000 K, held it at 3200 K for 4.5 ps, cooled it to 1400 K in 9 ps and then to 100 K, and relaxed it. r²SCAN at 500 eV (PAW, Γ point, dipole correction) then relaxed it for up to 12 steps, towards 0.12 eV/Å. Atoms tagged 0 stayed where the potentials put them, and those tagged 2 moved as one body. The undoped stacks' and crystalline oxides' values were calculated beforehand in the DFT code, with the same PAW files. A threshold shift is the vacuum step of a blank, which is the same stack with a layer of HfO₂, less this stack's.", "check_against_measurements": "This method missed its check: for six elements, differences between mean shifts were 0.32 V off, where 0.25 was allowed and predicting no change gives 0.44. That supports a large change's direction, and not its size. The other quantities are unchecked. No measured shift was compared for Hg.", "limits": "There is no silicon channel, gate metal or fixed charge, and the layer was put at the interface by hand. The potentials have no explicit long-range electrostatics. PET-MAD's energies favour large dipoles more than r²SCAN's do, so it probably exaggerates differences between layers. The slab's free faces can set its gap. The melt's height is fixed by an assumed volume for each oxide, which the added thickness mostly repeats.", "note": "This is one small glass. Its step scatters from glass to glass by 0.6 to 1.2 V, depending on the layer, so only the mean of many is a prediction. A state's shares are as the DFT code divides it among the atoms, and another division would give other shares.", "zero_of_the_shifts": "The blank only adds HfO₂ to HfO₂, which should shift nothing, yet its vacuum step lies 0.26 ± 0.05 V from that of the stack with no layer, for an unknown cause. So the zero of these shifts is unsure by about that much, and those from the blank were mostly more negative than the measured ones.", "r2SCAN": {"vacuum_step_hafnia_less_silica_eV": -1.228, "slab_gap_eV": 2.183, "highest_filled_state_shares": {"Si": 0.0, "O": 0.87, "Hf": 0.04, "Hg": 0.09}, "lowest_empty_state_shares": {"Si": 0.02, "O": 0.53, "Hf": 0.05, "Hg": 0.41}, "threshold_shift_V": -0.854, "largest_force_left_eV_per_angstrom": 0.098, "dopants": {"Hg": {"effective_coordination_number": 2.84, "oxygen_bond_angstrom": 2.123, "share_of_its_oxygens_on_Si": 0.31, "share_of_its_oxygens_on_Hf": 0.56}}, "Si_O_Si_bridges": 43, "oxygens_on_one_Si": 10, "O_O_bonds": 0}, "structure_from_the_learned_potentials": {"cell_angstrom": [10.5, 10.5, 29.0], "elements": "Si Si Si O O Si O Si O O O O O Si O Si O Si O O O Si O O Si O O O O O Si Si Si O Si Si O Si O O O O Si O Si O O O O O Si Si O O O Si Si O O O Si O O Si O O O O O O O O Hf O O O Hf O O O O O O O O O O O Hf Hf O O O O Hf O Hf Hf Hf Hf Hf O O O O Hf O Hf O Hf Hf O O O O Hf O O Hf O Hf Hf Hf O O Hf Hf O Hf Hf O O O O Hf O O O O O O O O O Hg O O O Hg Hg O Hg Hg O Hg O O Hg Hg O", "tags": "1000001001111010101000100000111111001100000110100011111111101111011010001222122122122221111112211121212112121222112111222112211122122121112212211111111111111111", "positions_angstrom": [[4.272, 7.604, 11.321], [4.351, 6.326, 8.816], [2.448, 8.462, 7.967], [2.838, 4.144, 6.127], [7.627, 9.33, 5.269], [5.653, 1.527, 7.716], [5.344, 0.546, 8.935], [7.677, 0.293, 5.963], [6.146, 0.677, 6.397], [7.191, 9.8, 14.054], [8.208, 7.749, 12.551], [3.869, 6.363, 10.363], [4.502, 8.927, 10.445], [7.079, 5.138, 6.069], [7.251, 9.198, 10.569], [1.261, 4.443, 6.376], [9.604, 3.763, 9.758], [0.442, 7.311, 6.317], [2.925, 1.932, 12.849], [1.574, 8.473, 6.583], [0.241, 3.421, 5.575], [9.214, 2.897, 5.892], [10.31, 5.073, 12.734], [8.537, 1.519, 5.233], [8.112, 7.9, 5.899], [5.745, 7.101, 8.657], [7.882, 7.853, 7.52], [10.353, 6.924, 7.768], [2.071, 4.338, 13.752], [9.035, 10.19, 12.125], [0.086, 7.572, 9.269], [8.724, 9.935, 10.517], [7.223, 7.702, 11.244], [0.174, 6.183, 10.057], [7.291, 6.694, 8.509], [4.309, 4.074, 6.805], [2.157, 8.99, 14.655], [2.673, 9.253, 13.159], [3.362, 9.729, 8.315], [4.557, 2.524, 7.118], [8.149, 4.062, 5.508], [8.451, 0.153, 7.381], [8.473, 1.536, 8.25], [9.634, 8.742, 9.871], [4.154, 10.232, 9.597], [7.405, 5.312, 7.661], [1.5, 8.352, 9.263], [3.285, 7.091, 7.881], [7.002, 2.208, 8.319], [9.685, 7.836, 5.465], [1.436, 1.28, 12.957], [1.064, 4.107, 12.444], [7.762, 6.652, 10.077], [0.942, 1.093, 14.471], [5.453, 1.407, 16.14], [3.111, 4.22, 15.027], [4.069, 1.034, 12.108], [8.84, 0.87, 9.741], [5.49, 1.748, 12.129], [4.376, 4.826, 8.24], [8.519, 9.174, 13.353], [5.776, 7.282, 11.87], [4.056, 10.149, 13.045], [0.461, 4.626, 9.604], [0.984, 4.418, 7.996], [3.463, 0.757, 10.627], [1.547, 10.234, 12.403], [9.368, 2.627, 7.49], [1.516, 4.251, 10.867], [7.318, 6.586, 5.335], [1.026, 5.926, 5.739], [5.529, 4.662, 5.88], [0.417, 9.824, 19.32], [3.848, 6.369, 21.945], [6.335, 1.122, 23.704], [3.848, 9.868, 21.947], [9.282, 4.202, 18.156], [6.378, 6.369, 21.747], [1.13, 6.365, 21.768], [2.401, 9.542, 19.218], [6.334, 4.62, 23.701], [3.536, 1.115, 23.765], [4.632, 4.264, 14.451], [8.775, 8.116, 23.767], [1.09, 4.615, 23.724], [6.335, 8.125, 23.697], [9.105, 2.862, 21.953], [0.502, 2.514, 12.45], [7.059, 9.741, 19.701], [3.622, 1.358, 17.19], [2.541, 6.907, 18.514], [7.835, 6.312, 15.725], [5.105, 4.717, 20.088], [6.377, 9.876, 21.743], [2.387, 6.366, 23.348], [3.004, 5.243, 16.275], [3.812, 8.457, 18.531], [3.774, 5.097, 18.146], [10.222, 1.114, 22.248], [0.617, 2.374, 16.156], [7.628, 9.867, 23.332], [5.128, 8.281, 20.067], [1.132, 9.867, 21.767], [7.539, 4.904, 19.09], [9.712, 3.822, 16.135], [2.387, 2.864, 23.347], [0.407, 2.882, 18.081], [10.22, 4.613, 22.25], [4.115, 9.788, 17.016], [7.628, 6.366, 23.334], [2.387, 9.866, 23.348], [9.104, 9.864, 21.951], [3.033, 1.824, 19.007], [4.83, 3.339, 17.884], [6.38, 2.865, 21.745], [1.488, 2.747, 19.751], [3.09, 7.858, 12.408], [2.325, 4.616, 19.45], [7.628, 2.863, 23.334], [3.535, 8.116, 23.764], [4.966, 4.618, 22.228], [6.398, 6.423, 19.653], [0.894, 6.252, 19.538], [1.132, 2.86, 21.765], [3.85, 2.867, 21.949], [0.584, 9.794, 15.633], [6.208, 3.034, 19.349], [2.695, 2.79, 15.816], [4.965, 8.12, 22.226], [4.967, 1.118, 22.228], [6.808, 9.248, 17.663], [1.091, 8.117, 23.725], [8.774, 4.613, 23.765], [0.06, 8.027, 20.13], [10.221, 8.116, 22.25], [9.556, 0.936, 15.954], [0.281, 1.161, 20.174], [7.671, 3.361, 13.262], [1.091, 1.118, 23.725], [8.777, 1.112, 23.766], [8.828, 10.301, 19.21], [9.105, 6.366, 21.955], [3.534, 4.618, 23.763], [7.747, 7.83, 19.801], [5.703, 9.507, 15.523], [10.072, 6.082, 18.021], [5.886, 1.077, 19.778], [5.123, 6.602, 18.046], [7.674, 0.766, 17.212], [8.536, 3.519, 11.43], [1.648, 0.7, 16.901], [5.656, 1.961, 14.18], [9.221, 5.662, 14.333], [7.852, 2.672, 18.229], [8.629, 7.812, 17.482], [0.091, 9.044, 17.399], [10.333, 4.487, 20.067], [6.165, 5.358, 15.166], [8.622, 1.978, 14.387], [9.698, 8.958, 14.434]]}, "structure_after_r2SCAN": {"cell_angstrom": [10.5, 10.5, 29.0], "elements": "Si Si Si O O Si O Si O O O O O Si O Si O Si O O O Si O O Si O O O O O Si Si Si O Si Si O Si O O O O Si O Si O O O O O Si Si O O O Si Si O O O Si O O Si O O O O O O O O Hf O O O Hf O O O O O O O O O O O Hf Hf O O O O Hf O Hf Hf Hf Hf Hf O O O O Hf O Hf O Hf Hf O O O O Hf O O Hf O Hf Hf Hf O O Hf Hf O Hf Hf O O O O Hf O O O O O O O O O Hg O O O Hg Hg O Hg Hg O Hg O O Hg Hg O", "tags": "1000001001111010101000100000111111001100000110100011111111101111011010001222122122122221111112211121212112121222112111222112211122122121112212211111111111111111", "positions_angstrom": [[4.354, 7.577, 11.306], [4.351, 6.326, 8.816], [2.448, 8.462, 7.967], [2.838, 4.144, 6.127], [7.627, 9.33, 5.269], [5.653, 1.527, 7.716], [5.429, 0.461, 8.882], [7.677, 0.293, 5.963], [6.146, 0.677, 6.397], [7.333, 9.765, 13.99], [8.321, 7.731, 12.506], [3.916, 6.333, 10.372], [4.555, 8.888, 10.405], [7.079, 5.138, 6.069], [7.294, 9.21, 10.586], [1.261, 4.443, 6.376], [9.636, 3.774, 9.748], [0.442, 7.311, 6.317], [3.06, 1.957, 12.723], [1.574, 8.473, 6.583], [0.241, 3.421, 5.575], [9.214, 2.897, 5.892], [10.444, 5.079, 12.652], [8.537, 1.519, 5.233], [8.112, 7.9, 5.899], [5.745, 7.101, 8.657], [7.882, 7.853, 7.52], [10.353, 6.924, 7.768], [2.211, 4.331, 13.647], [9.15, 10.182, 12.079], [0.099, 7.569, 9.263], [8.767, 9.946, 10.495], [7.294, 7.706, 11.237], [0.187, 6.186, 10.058], [7.291, 6.694, 8.509], [4.309, 4.074, 6.805], [2.329, 9.024, 14.585], [2.803, 9.277, 13.079], [3.362, 9.729, 8.315], [4.557, 2.524, 7.118], [8.149, 4.062, 5.508], [8.451, 0.153, 7.381], [8.473, 1.536, 8.25], [9.646, 8.752, 9.82], [4.222, 10.192, 9.558], [7.405, 5.312, 7.661], [1.515, 8.339, 9.268], [3.285, 7.091, 7.881], [7.002, 2.208, 8.319], [9.685, 7.836, 5.465], [1.578, 1.293, 12.831], [1.189, 4.109, 12.357], [7.795, 6.655, 10.061], [1.131, 1.11, 14.351], [5.662, 1.398, 16.002], [3.313, 4.219, 14.872], [4.206, 1.052, 12.007], [8.86, 0.886, 9.732], [5.64, 1.739, 12.008], [4.376, 4.826, 8.24], [8.662, 9.155, 13.3], [5.854, 7.274, 11.869], [4.184, 10.166, 12.938], [0.49, 4.638, 9.584], [0.984, 4.418, 7.996], [3.563, 0.768, 10.547], [1.679, 10.236, 12.3], [9.368, 2.627, 7.49], [1.608, 4.263, 10.774], [7.318, 6.586, 5.335], [1.026, 5.926, 5.739], [5.529, 4.662, 5.88], [0.662, 9.8, 19.187], [4.074, 6.337, 21.77], [6.562, 1.091, 23.53], [4.074, 9.836, 21.772], [9.489, 4.194, 17.986], [6.604, 6.337, 21.573], [1.357, 6.333, 21.594], [2.644, 9.528, 19.042], [6.561, 4.588, 23.527], [3.762, 1.083, 23.59], [4.805, 4.281, 14.234], [9.001, 8.085, 23.593], [1.316, 4.584, 23.55], [6.562, 8.093, 23.523], [9.331, 2.83, 21.778], [0.626, 2.52, 12.343], [7.297, 9.717, 19.544], [3.843, 1.349, 17.05], [2.771, 6.878, 18.376], [8.014, 6.222, 15.689], [5.312, 4.698, 19.9], [6.603, 9.844, 21.569], [2.613, 6.334, 23.173], [3.226, 5.238, 16.12], [4.036, 8.422, 18.367], [3.993, 5.085, 17.991], [10.449, 1.082, 22.073], [0.867, 2.407, 16.014], [7.854, 9.835, 23.158], [5.343, 8.242, 19.899], [1.358, 9.835, 21.592], [7.761, 4.862, 18.963], [9.966, 3.841, 15.967], [2.613, 2.832, 23.173], [0.592, 2.858, 17.933], [10.446, 4.582, 22.076], [4.325, 9.762, 16.856], [7.854, 6.335, 23.16], [2.613, 9.834, 23.174], [9.331, 9.833, 21.776], [3.259, 1.819, 18.864], [5.036, 3.32, 17.7], [6.606, 2.833, 21.57], [1.7, 2.728, 19.585], [3.19, 7.847, 12.394], [2.528, 4.588, 19.265], [7.854, 2.831, 23.159], [3.761, 8.084, 23.589], [5.192, 4.586, 22.054], [6.619, 6.396, 19.482], [1.113, 6.226, 19.378], [1.358, 2.828, 21.591], [4.077, 2.835, 21.774], [0.748, 9.824, 15.529], [6.424, 3.02, 19.147], [2.939, 2.784, 15.66], [5.192, 8.088, 22.052], [5.194, 1.086, 22.053], [7.052, 9.218, 17.507], [1.317, 8.086, 23.55], [9.0, 4.581, 23.591], [0.287, 7.997, 19.963], [10.447, 8.084, 22.075], [9.774, 0.974, 15.837], [0.514, 1.136, 20.006], [7.773, 3.402, 13.267], [1.318, 1.086, 23.55], [9.004, 1.081, 23.592], [9.057, 10.288, 19.068], [9.331, 6.334, 21.781], [3.76, 4.586, 23.588], [7.963, 7.798, 19.646], [5.844, 9.469, 15.396], [10.292, 6.068, 17.853], [6.121, 1.058, 19.572], [5.356, 6.578, 17.86], [7.895, 0.721, 17.082], [8.601, 3.567, 11.433], [1.866, 0.711, 16.76], [5.831, 1.913, 14.052], [9.393, 5.663, 14.271], [8.041, 2.678, 17.973], [8.867, 7.786, 17.367], [0.309, 9.034, 17.277], [10.546, 4.466, 19.895], [6.347, 5.301, 15.053], [8.805, 2.049, 14.342], [9.855, 8.94, 14.356]]}, "run_times": ["melt and quench of 2 cells with the learned potential PET-MAD, 64 runs (160 atoms): 2,447 to 7,797 s each on 4 vCPUs (AMD EPYC, Intel Xeon).", "r²SCAN relaxation, 121 runs (160 atoms): 114 to 1,939 s each on 16 vCPUs (AMD EPYC, Intel Xeon).", "HSE06 single point, 3 runs (160 atoms): 553 to 1,151 s each on 16 vCPUs (AMD EPYC, Intel Xeon)."]}